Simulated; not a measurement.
{"formula": "Rb3LaSc2Se6", "space_group": "C2/m", "property": "relaxed structure and formation energy", "method": {"name": "r²SCAN+rVV10", "program": "dft"}, "notes": ["A learned potential took the relaxation's first steps, and DFT finished it. No distortion of lower symmetry was looked for, except any that an order of spins or orbitals brings, so the crystal may be unstable against one.", "The hull is built from a list of measured and predicted phases of these elements, in the same method. Most of those were relaxed by a learned potential and then loosely by DFT, which in a few left the potential's cell as it was.", "In our tests the cohesive energies of 22 transition metals missed by 0.4 eV per atom on average, and a compound carries its elements' errors in proportion.", "A label such as Rb1 counts that element's sites, in the structure's order.", "The formation energy is relative to bcc Rb, double hcp La, hcp Sc (ferromagnetic in r²SCAN+rVV10, unlike the real metal; the moments lower that metal by about 40 meV per Sc atom) and trigonal Se.", "Our list of phases has no other structure of this formula, so none was compared.", "The gap in r²SCAN+rVV10 is typically 20 to 30% too narrow, by our tests."], "values": {"formation_energy_eV_per_atom": -1.918, "energy_above_hull_meV_per_atom": 23, "cohesive_energy_eV_per_atom": 4.53, "band_gap_eV": 2.02, "gap_is_direct": false, "least_direct_gap_eV": 2.45, "density_g_per_cm3": 4.53, "volume_Å3_per_atom": 29.32, "magnetic_order": "none", "dimensions_of_bonding": 3, "is_polar": false, "nearest_neighbours_Å": {"Sc–Se": 2.76, "La–Se": 2.98, "Rb–Se": 3.3}, "neighbours": {"Rb1": "6 Se (2 at 3.30 and 4 at 3.46 Å)", "Rb2": "6 Se (2 at 3.32, 2 at 3.43 and 2 at 3.47 Å)", "La": "6 Se (2 at 2.98 and 4 at 2.99 Å) [LaSe₆ octahedron, angles 84 to 96°]", "Sc": "6 Se (4 at 2.76 and 2 at 2.77 Å) [ScSe₆ octahedron, angles 82 to 93°]", "Se1": "2 Sc at 2.76 Å, 1 La at 2.98 Å and 3 Rb (1 at 3.30 and 2 at 3.43 Å)", "Se2": "2 Sc at 2.76 and 2.77 Å, 1 La at 2.99 Å and 3 Rb (1 at 3.32, 1 at 3.46 and 1 at 3.47 Å)"}, "lowest_mixture_of_other_formulas": [{"formula": "RbScSe2", "space_group": "R-3m", "share_of_atoms": 0.667, "formation_energy_eV_per_atom": -1.867, "structure_is_by_analogy": true}, {"formula": "RbLaSe2", "space_group": "R-3m", "share_of_atoms": 0.333, "formation_energy_eV_per_atom": -2.088, "structure_is_from": "the Materials Project"}], "energy_above_that_mixture_meV_per_atom": 23}, "structure": {"cell": {"a": 7.185, "b": 12.447, "c": 8.229, "beta": 107.01}, "sites": [["Rb", "2a", 0, 0, 0], ["Rb", "4g", 0, 0.3392, 0], ["La", "2d", 0, 0.5, 0.5], ["Sc", "4h", 0, 0.1672, 0.5], ["Se", "4i", 0.2066, 0, 0.6912], ["Se", "8j", 0.2434, 0.3213, 0.6935]], "relaxed_in": "r²SCAN+rVV10", "before_relaxation": {"source": "a calculated one from the Alexandria database", "space_group": "C2/m", "cell": {"a": 7.256, "b": 12.571, "c": 8.322, "beta": 107}, "sites": [["Rb", "2a", 0, 0, 0], ["Rb", "4g", 0, 0.3378, 0], ["La", "2d", 0, 0.5, 0.5], ["Sc", "4h", 0, 0.1672, 0.5], ["Se", "4i", 0.2067, 0, 0.6896], ["Se", "8j", 0.2423, 0.3216, 0.6911]]}}, "notes_on_the_results": {"notes": ["Through its 6 Se, La shares edges with 6 Sc. Through its 6 Se, Sc shares edges with 3 La and 3 Sc. That count leaves out Rb.", "No moments survive from a start with parallel spins.", "The band gap is indirect, from Γ to the zone-boundary point k = (0, 1, 0). The least direct gap lies at a point near k = (0, 0.89, 0). Here k is in the reciprocal axes of the conventional cell."], "on_the_method": {"known_error": "On compounds with a large volume per atom in our tests, it missed measured formation enthalpies by 0.06 eV per atom and volumes by 1.7% on average. Its competing phases and elements may have used any of our builds. Put on one zero, their energies agreed within 0.13 meV per atom in nine of ten, but about one magnetic run in fifty ended in another state."}}, "run_times": {"relaxation_and_ground_state": ["The learned potential PET-MAD, first guess at the structure, which DFT may not use (12 atoms): 13 s on 4 vCPUs (AMD EPYC).", "r²SCAN+rVV10 single point (12 atoms, 24 k-points, spin-polarised): 27 s on 4 vCPUs (Intel Xeon).", "r²SCAN+rVV10 single point (12 atoms, 108 k-points): 8 s on 16 vCPUs (Intel Xeon).", "r²SCAN+rVV10 relaxation (12 atoms, 24 k-points, 5 steps): 11 s on 16 vCPUs (Intel Xeon).", "r²SCAN+rVV10 single point with band energies, 3 runs (12 atoms, 30 k-points): from 9 s (bands at 44 k-points) to 16 s (bands at 77 k-points) on 16 vCPUs (Intel Xeon), summing to 39 s.", "Together these used 18 vCPU-minutes."]}}